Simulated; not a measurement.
{"formula": "Ti3Ir2Zn2", "space_group": "Cmmm", "property": "relaxed structure and formation energy", "method": {"name": "r²SCAN", "program": "dft", "known_error": "On alloys and other crystals with few anions or none in our tests, it missed measured formation enthalpies by 0.05 eV per atom and volumes by 1.5% on average. Its competing phases and elements may have used any of our builds. Put on one zero, their energies agreed within 0.13 meV per atom in nine of ten, but about one magnetic run in fifty ended in another state."}, "notes": ["A learned potential took the relaxation's first steps, and DFT finished it. No distortion of lower symmetry was looked for, except any that an order of spins or orbitals brings, so the crystal may be unstable against one.", "The values with spin–orbit coupling rest on a further run, with no atom moved and the spins started along c. All the others leave it out.", "The hull is built from a list of measured and predicted phases of these elements, in the same method. Most of those were relaxed by a learned potential and then loosely by DFT, which in a few left the potential's cell as it was.", "In our tests the cohesive energies of 22 transition metals missed by 0.4 eV per atom on average, and a compound carries its elements' errors in proportion.", "The states at the Fermi level are averaged over about 0.1 eV.", "A label such as Ti1 counts that element's sites, in the structure's order.", "The formation energy is relative to ω-Ti (lower in r²SCAN than its usual form), fcc Ir and hcp Zn.", "Our list of phases has no other structure of this formula, so none was compared.", "r²SCAN can give a metal moments that are too large, or that the real one lacks, and can choose the wrong order."], "values": {"formation_energy_eV_per_atom": -0.575, "energy_above_hull_meV_per_atom": 96, "cohesive_energy_eV_per_atom": 5.04, "band_gap_eV": 0.0, "states_at_fermi_level_per_eV_per_atom": 0.66, "unenhanced_sommerfeld_coefficient_mJ_per_K2_per_mol_of_atoms": 1.55, "density_g_per_cm3": 10.51, "volume_Å3_per_atom": 14.87, "magnetic_order": "antiferromagnetic", "kind_of_order_is_decided_in_this_method": true, "net_moment_μB_per_formula_unit": 0.0, "formation_energy_with_spin_orbit_eV_per_atom": -0.574, "band_gap_with_spin_orbit_eV": 0.0, "states_at_fermi_level_with_spin_orbit_per_eV_per_atom": 0.69, "dimensions_of_bonding": 3, "is_polar": false, "nearest_neighbours_Å": {"Zn–Zn": 2.35, "Ir–Zn": 2.61, "Ti–Ti": 2.7}, "neighbours": {"Ti1": "4 Ti (2 at 2.70 and 2 at 2.88 Å) and 8 Ir at 2.79 Å [cuboctahedron]", "Ti2": "3 Ti (1 at 2.70 and 2 at 2.88 Å), 4 Ir at 2.73 Å and 6 Zn (4 at 2.74 and 2 at 3.04 Å)", "Ir": "1 Zn at 2.61 Å, 8 Ti (4 at 2.73 and 4 at 2.79 Å) and 3 Ir (1 at 2.83 and 2 at 2.88 Å) [cuboctahedron]", "Zn": "4 Zn (2 at 2.35 and 2 at 2.88 Å), 1 Ir at 2.61 Å and 6 Ti (4 at 2.74 and 2 at 3.04 Å)"}, "lowest_mixture_of_other_formulas": [{"formula": "TiIr", "space_group": "Cmmm", "share_of_atoms": 0.571, "formation_energy_eV_per_atom": -0.957, "structure_is_from": "OQMD"}, {"formula": "TiZn2", "space_group": "P6_3/mmc", "share_of_atoms": 0.429, "formation_energy_eV_per_atom": -0.29, "structure_is_from": "the Materials Project"}], "energy_above_that_mixture_meV_per_atom": 96}, "structure": {"cell": {"a": 3.845, "b": 18.792, "c": 2.881}, "sites": [["Ti", "2a", 0, 0, 0], ["Ti", "4i", 0, 0.1438, 0], ["Ir", "4j", 0, 0.4247, 0.5], ["Zn", "4j", 0, 0.286, 0.5]], "relaxed_in": "r²SCAN", "before_relaxation": {"source": "a calculated one from the Alexandria database", "space_group": "Cmmm", "cell": {"a": 3.833, "b": 19.056, "c": 2.905}, "sites": [["Ti", "2a", 0, 0, 0], ["Ti", "4i", 0, 0.1439, 0], ["Ir", "4j", 0, 0.4254, 0.5], ["Zn", "4j", 0, 0.2868, 0.5]]}}, "run_times": {"relaxation_and_ground_state": ["The learned potential PET-MAD, first guess at the structure, which DFT may not use (7 atoms): 18 s on 4 vCPUs (AMD EPYC).", "r²SCAN single point, 13 runs: from 12 s (7 atoms, 84 k-points, spin-polarised) to 69 s (14 atoms, 162 k-points, spin-polarised, light settings) on 4 vCPUs (Intel Xeon), summing to 6.7 min.", "r²SCAN single point, 7 runs (spin-polarised): from 12 s (14 atoms, 160 k-points, light settings) to 52 s (14 atoms, 480 k-points) on 16 vCPUs (Intel Xeon), summing to 2.8 min.", "r²SCAN relaxation, 5 runs (spin-polarised): from 23 s (7 atoms, 440 k-points, 6 steps) to 85 s (14 atoms, 480 k-points, 4 steps) on 16 vCPUs, summing to 3.5 min.", "r²SCAN single point (14 atoms, 200 k-points, spin-polarised, light settings): 73 s on 16 vCPUs (Intel Xeon).", "r²SCAN single point with band energies (14 atoms, 480 k-points, bands at 288 k-points, spin-polarised): 76 s on 16 vCPUs (Intel Xeon).", "r²SCAN single point with density of states (14 atoms, 108 k-points, 864-point k-mesh for the density of states, spin-polarised): 34 s on 16 vCPUs (Intel Xeon).", "r²SCAN+SOC single point with density of states (14 atoms, 108 k-points, 864-point k-mesh for the density of states): 2.8 min on 16 vCPUs (Intel Xeon).", "Together these used 3.7 vCPU-hours."]}}